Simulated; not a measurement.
{"formula": "InRuF6", "space_group": "C2/m", "property": "band gap and magnetic moments under pressure", "method": {"name": "r²SCAN+rVV10, from cells of slightly less and more volume with the shape and atoms relaxed, at 0 K", "program": "dft", "known_error": "In our tests of r²SCAN on nine mostly stiff crystals without moments, the gap's dE/d ln V was on average 1.0 eV from the measured one and its dE/dP 7 meV per GPa, though a soft crystal's error per GPa can be many times that, and those tests say nothing of a magnet's slopes."}, "notes": ["Its molecules, chains or layers are only weakly bound to one another, so the modulus, and any slope per GPa, is rough.", "The remaining notes are on the crystal's structure and ground state.", "Without a U, the gap in r²SCAN+rVV10 of a compound with moments on an open d shell can be several times too narrow.", "r²SCAN+rVV10 can choose the wrong magnetic order, or give one to a crystal that really has none."], "caution": "Some of these results are doubtful; see the notes after them.", "structure": {"cell": {"a": 5.159, "b": 8.061, "c": 5.157, "beta": 102.66}, "sites": [["In", "2a", 0, 0, 0], ["Ru", "2d", 0, 0.5, 0.5], ["F", "4i", 0.23, 0, 0.717], ["F", "8j", 0.2264, 0.3424, 0.7562]], "relaxed_in": "r²SCAN+rVV10", "starting_structure": "a calculated one from the Alexandria database"}, "values": {"gap_slope_with_pressure_meV_per_GPa": -8.7, "gap_slope_with_log_volume_eV": 0.34, "least_direct_gap_slope_with_log_volume_eV": 0.19, "log_moment_slope_with_log_volume": 0.11, "hydrostatic_bulk_modulus_GPa": 39.7}, "ground_state": {"method": "r²SCAN+rVV10", "program": "dft", "energy_above_hull_meV_per_atom": 75, "band_gap_eV": 0.92, "magnetic_order": "antiferromagnetic"}, "notes_on_the_results": {"notes": ["With 2% less and more volume (steps of 0.02 in ln V), and the shape and atoms relaxed, in the same magnetic order, the pressure changes by +0.87 and −0.72 GPa, which is a bulk modulus of 39.7 GPa. Each 1% of volume changes a by 0.16%, b by 0.75% and c by 0.11%, and the angles too.", "The r²SCAN+rVV10 gap changes by −7 meV when squeezed and by +7 meV when stretched, so dE/d ln V is 0.34 eV and dE/dP is −8.7 meV per GPa.", "The least direct gap changes by −4 meV when squeezed and by +4 meV when stretched, so its dE/d ln V is 0.19 eV and its dE/dP is −4.8 meV per GPa.", "The integral of the spin density's size, which is 0.14 μB per atom, changes by −0.22% when squeezed and by +0.21% when stretched, so d ln m/d ln V is 0.11.", "A slope of under 1 eV in the volume is within the method's error, so even its sign is unsure.", "The remaining notes are on the crystal's structure and ground state.", "The ground state leaves out spin–orbit coupling, which is strong on Ru, and can change or remove the moments, and with them the order and any gap."]}, "run_times": {"this_property": ["r²SCAN+rVV10 relaxation in a fixed cell, 11 runs (16 atoms, 192 k-points, spin-polarised): from 38 s (3 steps) to 76 s (4 steps) on 16 vCPUs (Intel Xeon), summing to 10 min.", "r²SCAN+rVV10 single point with band energies, 3 runs (16 atoms, 192 k-points, bands at 73 k-points, spin-polarised): 26 to 38 s each on 16 vCPUs (Intel Xeon), summing to 96 s.", "Together these used 3.2 vCPU-hours."]}}